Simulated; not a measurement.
{"series": "MoO2Cl* → MoO2* + Cl* on Mo₃Si(110)", "what_changes": "the layer that covers the face", "about": "These values are gathered from the members' own records, and the series may have further members that aren't given here. A pair of members is compared in the methods that have both. The methods disagree on it if two put it in opposite orders, each by more than any stated margin, and it's otherwise too close to tell if one is within that margin. Signs are counted likewise. A percentage is null where the mean size is within the margin. Agreement between methods doesn't show that they're right.", "quantities": [{"quantity": "the top above the reactants, in eV", "methods_and_checks": ["Plane-wave PAW DFT. rev-vdW-DF2 made the structures and vibrations, from starts that learned potentials proposed, and r²SCAN+rVV10, optB88-vdW and RPBE are single points on those structures. optB88-vdW is close kin to rev-vdW-DF2, so their agreement shows little. RPBE has no dispersion, so it binds large fragments too weakly, to the slab and to each other. A star marks what is adsorbed. Energies are electronic, with no zero-point energy unless they say so. PET-MAD ran with D3 dispersion. A covered cell keeps its whole layer, and no barrier to getting through that is counted. Against 15 barriers of small molecules on Ru, Rh, Ir and NiAl, derived from measurements (three are those of functionals that match molecular beams, one of them RPBE), the mean absolute error was 0.41 eV (46% of the mean size) in rev-vdW-DF2, 0.50 (55%) in r²SCAN+rVV10, 0.35 (39%) in optB88-vdW and 0.16 (18%) in RPBE. On average rev-vdW-DF2 put the 7 from the gas 0.56 eV (77%) too low, the 5 splittings on the surface 0.29 eV (31%) too low and the 3 recombinations 0.28 eV (22%) too high. In rev-vdW-DF2, 29 differences between them of over 0.2 eV (0.87 on average) were 58% off, and 86% had the right sign. So rev-vdW-DF2 missed our pass mark (0.2 eV and 25%, with differences under 50% off and 85% right in sign). RPBE met it. Trends between faces are barely tested. No measured case had a halogen, a precursor or a large ligand, or was on Mo or a silicide. That check is of clean faces. Among spectators only two values were checked, water's binding among O on Ru and CO's barrier to burning among O on Rh (with 0.44 of a layer, against the measured 0.5), and the mean absolute error was 0.18 eV (20% of the mean size) in rev-vdW-DF2, 0.33 (37%) in r²SCAN+rVV10, 0.18 (21%) in optB88-vdW and 0.27 (30%) in RPBE. These are too few for a pass."], "members": [{"member": "none", "rev-vdW-DF2": 0.36, "r²SCAN+rVV10": 0.44, "optB88-vdW": 0.35, "RPBE": 0.45}, {"member": "O*, 12 in the cell, or 8.9 a nm²", "note": "Its own record lists doubts. ", "rev-vdW-DF2": 0.96, "r²SCAN+rVV10": 0.98, "optB88-vdW": 0.98, "RPBE": 1.09}], "agreement": {"margin": 0.05, "all methods but RPBE": {"on_each_member's_sign": {"agree": 2, "disagree": 0}, "on_each_pair's_order": {"agree": 1, "disagree": 0}}, "all methods": {"on_each_member's_sign": {"agree": 2, "disagree": 0}, "on_each_pair's_order": {"agree": 1, "disagree": 0}}, "r²SCAN+rVV10 against rev-vdW-DF2": {"on_each_member's_sign": {"agree": 2, "disagree": 0}, "on_each_pair's_order": {"agree": 1, "disagree": 0}, "mean_difference": 0.05, "mean_absolute_difference_as_percent_of_the_mean_size": 7.6, "mean_absolute_difference_in_changes_between_members_as_percent_of_their_mean_size": 10.0}, "optB88-vdW against rev-vdW-DF2": {"on_each_member's_sign": {"agree": 2, "disagree": 0}, "on_each_pair's_order": {"agree": 1, "disagree": 0}, "mean_difference": 0.005, "mean_absolute_difference_as_percent_of_the_mean_size": 2.3, "mean_absolute_difference_in_changes_between_members_as_percent_of_their_mean_size": 5.0}, "RPBE against rev-vdW-DF2": {"on_each_member's_sign": {"agree": 2, "disagree": 0}, "on_each_pair's_order": {"agree": 1, "disagree": 0}, "mean_difference": 0.11, "mean_absolute_difference_as_percent_of_the_mean_size": 16.7, "mean_absolute_difference_in_changes_between_members_as_percent_of_their_mean_size": 6.7}}}]}